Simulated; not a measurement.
{"formula": "CsTmCdTe3", "space_group": "Cmcm", "property": "an insulator's quasiparticle gap, as photoemission measures it", "method": {"name": "a repeat of G₀W₀, starting from the crystal as relaxed in r²SCAN+rVV10", "program": "Our DFT code for the ground state", "settings": {"start": "r²SCAN"}, "as_run": ["VASP couldn't repeat G₀W₀ from r²SCAN. VASP has no PAW file for GW of Tm."], "the_first_calculation_in_general": "One step of many-body perturbation theory corrects a starting functional's band edges for screened exchange and correlation. Excitons, phonons and spin–orbit coupling, which usually lower absorption edges, are left out. Started from r²SCAN it averaged 0.1 eV above 24 simple solids' measured gaps, and started from HSE06 0.3, scattering by 0.2. From r²SCAN, shallow filled d levels left gaps too narrow, by 1.4 eV in CuCl and 0.5 in ZnO, probably partly because our basis is incomplete. Our DFT code calculates the quasiparticle levels. Our own scripts extrapolate them in plane waves and k-points, interpolate the corrections onto the crystal's denser bands, and for heavy atoms may estimate spin–orbit coupling from its effect in r²SCAN.", "caveats": ["Our PAW files hold the 4f electrons of Tm in the core, as those of a trivalent ion, so its 4f moments and levels are left out unless a method treats that shell by name."]}, "structure": {"cell": {"a": 4.453, "b": 16.736, "c": 11.683}, "sites": [["Cs", "4c", 0, 0.2509, 0.25], ["Tm", "4a", 0, 0, 0], ["Cd", "4c", 0, 0.5418, 0.25], ["Te", "4c", 0, 0.9363, 0.25], ["Te", "8f", 0, 0.3766, 0.5427]], "relaxed_in": "r²SCAN+rVV10", "starting_structure": "a measured one from the Crystallography Open Database"}, "values": {}, "notes_on_the_results": {"notes": ["VASP couldn't repeat G₀W₀ from r²SCAN. VASP has no PAW file for GW of Tm."]}}